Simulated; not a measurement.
{"formula": "CaRh2In", "space_group": "Fm-3m", "property": "relaxed structure and formation energy", "method": {"name": "r²SCAN", "program": "dft", "known_error": "On alloys and other crystals with few anions or none in our tests, it missed measured formation enthalpies by 0.05 eV per atom and volumes by 1.5% on average. Its competing phases and elements may have used any of our builds. Put on one zero, their energies agreed within 0.13 meV per atom in nine of ten, but about one magnetic run in fifty ended in another state."}, "notes": ["A learned potential took the relaxation's first steps, and DFT finished it. No distortion of lower symmetry was looked for, except any that an order of spins or orbitals brings, so the crystal may be unstable against one.", "The hull is built from a list of measured and predicted phases of these elements, in the same method. Most of those were relaxed by a learned potential and then loosely by DFT, which in a few left the potential's cell as it was.", "In our tests the cohesive energies of 22 transition metals missed by 0.4 eV per atom on average, and a compound carries its elements' errors in proportion.", "The states at the Fermi level are averaged over about 0.1 eV.", "The formation energy is relative to fcc Ca, fcc Rh and tetragonal In.", "Our list of phases has no other structure of this formula, so none was compared."], "structure": {"cell": {"a": 6.558}, "sites": [["Ca", "4a", 0, 0, 0], ["Rh", "8c", 0.25, 0.25, 0.25], ["In", "4b", 0.5, 0.5, 0.5]], "relaxed_in": "r²SCAN", "before_relaxation": {"source": "a calculated one from the Alexandria database", "space_group": "Fm-3m", "cell": {"a": 6.618}, "sites": [["Ca", "4a", 0, 0, 0], ["Rh", "8c", 0.25, 0.25, 0.25], ["In", "4b", 0.5, 0.5, 0.5]]}}, "values": {"formation_energy_eV_per_atom": -0.478, "energy_above_hull_meV_per_atom": 59, "cohesive_energy_eV_per_atom": 4.32, "band_gap_eV": 0.0, "states_at_fermi_level_per_eV_per_atom": 0.47, "unenhanced_sommerfeld_coefficient_mJ_per_K2_per_mol_of_atoms": 1.1, "density_g_per_cm3": 8.49, "volume_Å3_per_atom": 17.63, "magnetic_order": "none", "dimensions_of_bonding": 3, "is_polar": false, "nearest_neighbours_Å": {"Ca–Rh": 2.84, "Rh–In": 2.84}, "neighbours": {"Ca": "8 Rh at 2.84 Å and 6 In at 3.28 Å", "Rh": "4 Ca at 2.84 Å, 4 In at 2.84 Å and 6 Rh at 3.28 Å", "In": "8 Rh at 2.84 Å and 6 Ca at 3.28 Å"}, "lowest_mixture_of_other_formulas": [{"formula": "CaRh4In3", "space_group": "P4/mmm", "share_of_atoms": 0.4, "formation_energy_eV_per_atom": -0.547, "structure_is_from": "Alexandria"}, {"formula": "CaRhIn", "space_group": "Pnma", "share_of_atoms": 0.3, "formation_energy_eV_per_atom": -0.614, "structure_is_from": "the Materials Project"}, {"formula": "CaRh2", "space_group": "P6_3/mmc", "share_of_atoms": 0.3, "formation_energy_eV_per_atom": -0.448, "structure_is_by_analogy": true}], "energy_above_that_mixture_meV_per_atom": 59}, "notes_on_the_results": {"notes": ["The relaxed crystal is itself among the listed phases, one built by analogy with a form of MgRh₂In.", "No lower state came from starting with parallel spins."]}, "run_times": {"relaxation_and_ground_state": ["The learned potential PET-MAD, first guess at the structure, which DFT may not use (4 atoms): 14 s on 4 vCPUs (AMD EPYC).", "r²SCAN single point, 4 runs (4 atoms): from 4 s (432 k-points, light settings) to 6 s (432 k-points, spin-polarised, light settings) on 4 vCPUs (AMD EPYC), summing to 21 s.", "r²SCAN relaxation, 2 runs (4 atoms, 4 steps): 7 s (8×8×8 k-mesh) and 13 s (14×14×14 k-mesh) on 4 vCPUs (AMD EPYC).", "r²SCAN single point with band energies (4 atoms, 9×9×9 k-mesh, bands at 108 k-points): 8 s on 4 vCPUs (AMD EPYC).", "Together these used 4.2 vCPU-minutes."]}}